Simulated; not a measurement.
{"material": "amorphous Sb₄₀Se₃₂Te₂₈", "nominal_atomic_percent": {"Sb": 40.0, "Se": 32.0, "Te": 28.0}, "how_its_cells_were_made": "A learned potential (a NEP) cooled 6 melts of about 100 atoms (starting temperature 1200 K) at 0.7 to 6.3 K/ps, under 0.3 GPa, and another, PET-MAD, annealed them. VASP, in r²SCAN+rVV10 without spin, then relaxed each glass's atoms and volume at 0 K. The melts were cooled under a load, which was chosen to bring six trial glasses near their measured densities. So fast a quench leaves more disorder than a real glass has, and the composition may really crystallise or unmix.", "cell": "Number 4 of 6. One cell's values scatter about the glass's.", "atoms_in_the_cell": {"Sb": 40, "Se": 32, "Te": 28}, "structure": {"method": "A learned potential's quench, last relaxed in r²SCAN+rVV10 by our DFT code.", "cubic_cell_side_angstrom": 14.875, "positions_angstrom": {"Sb": [[14.73, 9.22, 2.46], [7.36, 5.98, 2.45], [10.49, 1.0, 12.83], [14.78, 12.97, 0.4], [8.18, 9.98, 2.77], [0.62, 5.63, 0.09], [8.71, 13.97, 7.01], [6.68, 13.53, 3.06], [7.97, 12.4, 13.88], [4.42, 3.17, 3.33], [14.66, 11.27, 9.62], [7.65, 3.62, 8.55], [4.23, 7.53, 7.02], [0.91, 0.23, 7.86], [6.89, 14.64, 10.72], [1.5, 5.65, 3.59], [2.29, 3.96, 7.18], [8.99, 6.58, 5.74], [3.0, 0.32, 14.31], [8.97, 5.47, 13.38], [5.62, 8.34, 10.37], [14.11, 7.99, 6.46], [5.13, 6.69, 14.05], [5.63, 3.58, 10.71], [0.72, 11.67, 5.5], [12.18, 14.79, 6.49], [8.35, 10.37, 8.1], [10.76, 13.41, 1.3], [2.19, 2.69, 11.13], [4.24, 10.07, 3.12], [5.35, 0.82, 6.65], [2.67, 13.99, 3.14], [14.22, 7.67, 11.17], [13.34, 2.2, 0.6], [11.7, 3.84, 5.2], [9.44, 7.33, 10.51], [9.38, 2.92, 1.93], [1.99, 9.08, 13.89], [2.98, 13.21, 10.88], [12.47, 4.52, 12.06]], "Se": [[7.76, 9.88, 10.66], [4.12, 1.51, 9.73], [0.28, 5.03, 5.84], [1.3, 11.52, 11.91], [14.8, 3.57, 13.48], [0.47, 0.37, 1.5], [13.96, 5.32, 10.06], [6.12, 10.88, 1.42], [11.91, 2.36, 7.29], [0.75, 8.77, 9.34], [10.22, 12.15, 8.2], [12.17, 14.14, 14.06], [0.46, 2.83, 8.63], [4.41, 0.53, 1.73], [1.73, 6.88, 12.42], [8.78, 12.21, 4.02], [9.94, 4.63, 10.95], [10.29, 7.71, 12.94], [3.58, 2.66, 13.5], [7.32, 7.54, 0.35], [7.03, 0.79, 4.59], [3.96, 5.54, 4.54], [8.5, 14.58, 0.43], [9.91, 5.49, 1.89], [10.79, 3.09, 14.47], [14.59, 14.81, 5.47], [2.03, 3.41, 2.32], [4.45, 9.71, 8.49], [6.88, 6.05, 11.89], [5.71, 3.36, 6.79], [8.63, 0.95, 8.93], [12.4, 2.01, 11.27]], "Te": [[2.88, 1.28, 5.36], [11.52, 1.49, 3.17], [11.64, 8.87, 9.42], [13.37, 11.75, 2.59], [1.83, 8.88, 5.34], [4.88, 9.42, 12.95], [3.23, 7.71, 1.28], [8.83, 3.8, 5.12], [13.22, 10.81, 6.69], [9.21, 13.12, 11.46], [13.92, 8.22, 14.79], [12.31, 10.74, 11.38], [2.22, 12.24, 7.82], [6.3, 8.84, 4.7], [2.52, 11.88, 1.0], [6.02, 4.02, 0.92], [10.12, 10.88, 0.15], [7.3, 2.02, 12.41], [0.94, 0.18, 11.61], [13.26, 14.29, 9.05], [13.57, 4.62, 2.05], [11.31, 6.12, 7.27], [6.48, 12.46, 7.89], [12.82, 7.78, 3.9], [4.94, 13.4, 12.99], [7.06, 6.56, 7.89], [4.58, 12.55, 4.8], [2.94, 6.02, 9.07]]}}, "density": {"method": "The volume that VASP's r²SCAN+rVV10 gave after the learned potential's quench.", "known_error": "It was about 4% under the measured density in 32 chalcogenide glasses and films.", "g_per_cm3": 5.53}, "thermal_conductivity": {"method": "Calculated by the harmonic theory of Allen and Feldman, in r²SCAN+rVV10 without spin, by our plane-wave PAW DFT code. That relaxed the cell's atoms again at its volume, to 0.003 eV/Å, and found its force constants by perturbation theory, at 300 eV and Γ. They were interpolated to 4×4×4 wavevectors, with the long-ranged forces of the Born charges. A mode's diffusivity sums its couplings to the others by the heat flux, and we gave that sum's delta function a Gaussian's standard deviation of 0.3 meV, which is four spacings of the lower half of the modes. The modes have Bose–Einstein statistics, and the structure is frozen at every temperature. Anharmonicity, the long free paths of sound waves, any electrons' heat and a film's interfaces are left out.", "known_error": "It usually reads low, and it failed its check on changes. For about 35 chalcogenide glasses and films at room temperature, it gave a median of about 0.75 of the measured value, and 0.6 to 1.15 for eight in ten. Most bulk selenides read about 0.7, as did Ge₂Sb₂Te₅, the best-measured film, while one laboratory's films and two Te-rich glasses mostly read high. It followed the changes among bulk Ge–Ga–Se glasses, but among like tellurides it did worse than assuming none. Other temperatures are unchecked, and many such glasses soften or crystallise below 600 K.", "at_300_k_w_per_m_k": 0.174, "along_x_y_and_z_at_300_k_w_per_m_k": [0.167, 0.188, 0.167], "by_temperature_w_per_m_k": {"100 K": 0.159, "150 K": 0.168, "200 K": 0.171, "250 K": 0.173, "300 K": 0.174, "400 K": 0.175, "500 K": 0.175, "600 K": 0.176}}, "dielectric_response": {"method": "Perturbation theory in r²SCAN+rVV10 by our DFT code, on one shifted k-point, with the ions' part from the harmonic modes at Γ. One soft mode can dominate that part in a cell.", "known_error": "These weren't checked against measurements, and defect levels in a quenched cell's gap can inflate them. In 99 chalcogenide cells the electronic constant was a median 6% above that of a method in VASP, and the static one 9%. In this cell, the program warned that the k-points may be too few for this response.", "electronic_dielectric_constant": 15.5, "static_dielectric_constant": 45.4, "mean_born_charges_e": {"Sb": 3.64, "Se": -2.5, "Te": -2.34}}, "notes_on_the_results": {"remarks": ["3 of the 6 melts showed Bragg peaks at first, and ended amorphous only when cooled again, faster."]}, "run_times": ["r²SCAN+rVV10 relaxation, perturbation theory with a field and Allen–Feldman sums in our DFT code (100 atoms): 2,825 s on 16 vCPUs (AMD EPYC)."]}